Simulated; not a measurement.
{"formula": "La2Zn5Si3", "space_group": "P-4m2", "property": "Bader charges", "method": {"name": "r²SCAN, with Bader's analysis of the density", "program": "our DFT code", "known_error": "In our tests on over 100 crystals, our DFT code's and VASP's mean charges of an element differed by 0.01 e in the median, and by about 0.3 e at most, in perchlorates, where our DFT code's match a calculation with all the electrons."}, "notes": ["Sites are numbered by element in the order of the structure's list, and are given only where an element's atoms differ by 0.05 e or more.", "A Bader charge is not an oxidation state: in a salt it's usually smaller, and in an alloy it also counts how the atoms share the space.", "Our own script averages the atoms' charges, and gives any maximum of the density on a bond between two like atoms of a non-metal or metalloid to those atoms.", "Electrons between the atoms, as in an electride, count as an atom's unless the density has a maximum there."], "structure": {"cell": {"a": 4.355, "c": 9.924}, "sites": [["La", "2g", 0, 0.5, 0.2538], ["Zn", "1a", 0, 0, 0], ["Zn", "1b", 0.5, 0.5, 0], ["Zn", "1c", 0.5, 0.5, 0.5], ["Zn", "2g", 0, 0.5, 0.8696], ["Si", "1d", 0, 0, 0.5], ["Si", "2g", 0, 0.5, 0.6234]], "relaxed_in": "r²SCAN", "starting_structure": "a calculated one from the Alexandria database"}, "values": {"mean_charges_e": {"La": 1.48, "Zn": -0.28, "Si": -0.52}, "charges_of_unlike_sites_e": {"Zn1": -0.29, "Zn2": -0.31, "Zn3": 0.01, "Zn4": -0.4, "Si1": -0.38, "Si2": -0.6}, "mean_basin_volumes_Å3": {"La": 22.3, "Zn": 17.2, "Si": 19.2}}, "ground_state": {"method": "r²SCAN", "program": "our DFT code", "energy_above_hull_meV_per_atom": 113, "magnetic_order": "none"}, "repeats": [{"of": "Bader's analysis", "report": ["The program critic2 divided VASP's r²SCAN density of our DFT code's structure among the atoms by Bader's method.", "Bader charges, in e, as each element's mean: La +1.47, Zn −0.27 and Si −0.52.", "Where an element's atoms differ, their charges by site are: Zn1 −0.29, Zn2 −0.31, Zn3 +0.01, Zn4 −0.39, Si1 −0.39 and Si2 −0.59."]}], "notes_on_the_results": {"notes": ["The remaining notes are on the crystal's structure and ground state.", "Another structure of this formula, one built by analogy with a form of Sr₂Zn₅Si₃, in space group P4mm, lies 104 meV per atom below the crystal."]}, "run_times": {"this_property": ["Our DFT code, r²SCAN single point with Bader charges (10 atoms, 486 k-points): 69 s on 4 vCPUs (Intel Xeon)."]}}